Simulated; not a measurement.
{"formula": "MgSb2O6", "space_group": "P4_2/mnm", "property": "band gap", "method": {"name": "HSE06, without phonons or spin–orbit coupling, but for the values that name the coupling", "program": "dft", "known_error": "In our tests on 31 oxides and halides of Zn, Cd, Ga, In, Ge, Sn or Sb, HSE06's gap was nearly always narrower than the measured one, by 0.55 eV on average."}, "notes": ["The change that spin–orbit coupling makes to the gap is from HSE06 made self-consistent with it."], "values": {"band_gap_eV": 3.2, "gap_type": "direct", "valence_top_at": "Γ", "conduction_bottom_at": "Γ", "least_direct_gap_eV": 3.2, "band_gap_with_spin_orbit_eV": 3.21, "least_direct_gap_with_spin_orbit_eV": 3.21}, "measured": ["The measured optical gap is 4.05 eV, the middle of three measurements from 3.86 to 4.3 eV, at an unstated temperature, taken here to be of the form with space group P4_2/mnm (quoted by Claes et al., Chemistry of Materials, 2026).", "A measured optical gap includes the effect of vibrations, which usually narrow it, by as much as 1 eV in the widest gaps. The exciton's binding lowers it too, and only some calculations include that. It can lie above a calculated one where the gap is indirect or forbidden, or where it is read from a Tauc plot, which depends on the kind of transition that is assumed.", "Measured: band gap 4.05 eV (powder, UV-vis diffuse reflectance).", "Measured: optical gap 4.3 eV (powder, optical)."], "structure": {"cell": {"a": 4.668, "c": 9.264}, "sites": [["Mg", "2a", 0, 0, 0], ["Sb", "4e", 0, 0, 0.3323], ["O", "4f", 0.3101, 0.3101, 0], ["O", "8j", 0.3016, 0.3016, 0.328]], "relaxed_in": "r²SCAN", "starting_structure": "a measured one from the Crystallography Open Database"}, "ground_state": {"method": "r²SCAN", "program": "dft", "energy_above_hull_meV_per_atom": 0, "band_gap_eV": 2.12, "band_gap_with_spin_orbit_eV": 2.12, "magnetic_order": "none"}, "run_times": {"this_property": ["HSE06 single point, 2 runs (18 atoms): 9 s (18 k-points) and 35 s (75 k-points) on 16 vCPUs (AMD EPYC).", "HSE06+SOC single point (18 atoms, 18 k-points): 2.4 min on 16 vCPUs (AMD EPYC).", "Together these used 49 vCPU-minutes."]}}